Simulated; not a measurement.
{"formula": "TlNpBr4", "space_group": "C2/c", "property": "magnetic ground state among collinear orders", "method": {"name": "r²SCAN+rVV10", "program": "dft", "known_error": "On compounds of Ce, Yb and the actinides in our tests, it told rightly whether a magnet has a net moment or is an antiferromagnet in 29 of 41, and gave moments to 30 of 43 that have no magnetic order."}, "notes": ["The moments are spins alone, and a site's is that within a sphere whose radius is about 0.4 of its atom's shortest bond.", "The values with spin–orbit coupling rest on a further run, with no atom moved and the spins started along c. All the others leave it out. A small change in an actinide's spin doesn't show that the coupling matters little.", "A partly filled 5f shell has several states in r²SCAN, and a calculation can end in one that is up to 0.1 eV per atom above the lowest, with another gap and another ranking of the magnetic orders.", "The moments on neptunium are the spins alone, without the orbital moment, which opposes the spin and is usually as large or larger. The real moments on neptunium, and their order, may be quite different, or they may vanish.", "r²SCAN puts the filled 5f levels of neptunium too high and the empty ones too low, so the real gap may be much wider than r²SCAN's, as it was by 1.5 to 2 eV in our tests of three dioxides.", "With spin–orbit coupling a gap in r²SCAN+rVV10 is usually too narrow, so it needn't be nearer the real one than the gap without."], "caution": "Some of these results are doubtful; see the notes after them.", "structure": {"cell": {"a": 17.895, "b": 4.473, "c": 11.903, "beta": 114.7}, "sites": [["Tl", "4e", 0, 0.2414, 0.25], ["Np", "4c", 0.25, 0.25, 0], ["Br", "8f", 0.0838, 0.2603, 0.9728], ["Br", "8f", 0.2026, 0.2499, 0.3244]], "relaxed_in": "r²SCAN+rVV10", "starting_structure": "a calculated one from the Alexandria database"}, "values": {"magnetic_order": "ferromagnetic", "kind_of_order_is_decided_in_this_method": false, "net_moment_μB_per_formula_unit": 4.0, "magnetisation_T": 0.22, "site_moments_μB": {"Np": 3.75}, "with_spin_orbit": {"sizes_of_spin_moments_μB": {"Np": 3.62}, "net_spin_moment_μB_per_formula_unit": 3.88}, "without_it_on_the_same_k_points": {"sizes_of_spin_moments_μB": {"Np": 3.75}, "net_spin_moment_μB_per_formula_unit": 4.0}, "list_of_orders": [{"order": "spins opposed in none of the Np–Np pairs at 4.47 Å, none at 6.36 Å and all at 8.42 Å", "energy_meV_per_magnetic_atom": -2.4}, {"order": "spins opposed in none of the Np–Np pairs at 4.47 Å, half at 6.36 Å and half at 8.42 Å", "energy_meV_per_magnetic_atom": -2.4}, {"order": "spins opposed in none of the Np–Np pairs at 4.47 Å, all at 6.36 Å and none at 8.42 Å", "energy_meV_per_magnetic_atom": -1.6}, {"order": "spins opposed in none of the Np–Np pairs at 4.47 Å, all at 6.36 Å and all at 8.42 Å", "energy_meV_per_magnetic_atom": -0.5}, {"order": "spins opposed in all of the Np–Np pairs at 4.47 Å, half at 6.36 Å and half at 8.42 Å", "energy_meV_per_magnetic_atom": -0.1}, {"order": "parallel spins", "energy_meV_per_magnetic_atom": 0}]}, "ground_state": {"method": "r²SCAN+rVV10", "program": "dft", "energy_above_hull_meV_per_atom": 95}, "notes_on_the_results": {"notes": ["By their coarse meshes of k-points, the list's energies can be several meV off.", "The magnetic order is undecided, since the lowest states are too close to rank with confidence. One of them has opposed spins and no net moment, and the values are for another.", "This is the lowest state found from 13 collinear starts. The list's distances and energies, per Np, are from rougher runs with fewer k-points, on the structure relaxed from parallel spins. With the full k-points, and relaxed only where that promised a gain, the best other state lies within 0.1 meV per Np of it. The list leaves out further states, from +0.4 up."]}}